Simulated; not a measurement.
{"formula": "SmH3", "space_group": "P-3c1", "property": "Bader charges", "method": {"name": "r²SCAN, with Bader's analysis of the density", "program": "our DFT code", "known_error": "In our tests on ten compounds of lanthanides with 4f in the core, our DFT code's charge on the lanthanide was 0.03 to 0.08 e higher than VASP's, and no other element's differed by more."}, "notes": ["A Bader charge is not an oxidation state: in a salt it's usually smaller, and in an alloy it also counts how the atoms share the space.", "Our own script averages the atoms' charges, and gives any maximum of the density on a bond between two like atoms of a non-metal or metalloid to those atoms.", "The remaining notes are on the crystal's structure and ground state.", "Sm is calculated as trivalent, with its 4f electrons held in the core, so their moment and levels are left out. Its PAW file is pslibrary's, regenerated with an added f projector that was set by agreement with VASP.", "Sm's empty 4f level may really lie below the conduction band, and narrow the gap."], "caution": "The crystal's structure or ground state is in some doubt; see the notes after the results.", "values": {"mean_charges_e": {"Sm": 1.88, "H": -0.63}, "mean_basin_volumes_Å3": {"Sm": 16.9, "H": 8.3}}, "structure": {"cell": {"a": 6.533, "c": 6.801}, "sites": [["Sm", "6f", 0.3371, 0, 0.25], ["H", "2a", 0, 0, 0.25], ["H", "4d", "1/3", "2/3", 0.1855], ["H", "12g", 0.0302, 0.3513, 0.9081]], "relaxed_in": "r²SCAN", "starting_structure": "a calculated one from the Materials Project"}, "ground_state": {"method": "r²SCAN", "program": "our DFT code", "energy_above_hull_meV_per_atom": 0, "magnetic_order_without_4f_moments": "none"}, "notes_on_the_results": {"notes": ["The remaining notes are on the crystal's structure and ground state.", "In r²SCAN, a gap as narrow as this crystal's is often half the real one, or less."]}, "run_times": {"this_property": ["Our DFT code, r²SCAN single point with Bader charges (24 atoms, 180 k-points): 17 s on 4 vCPUs (AMD EPYC)."]}}